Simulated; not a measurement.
{"formula": "MgCdTeSe", "space_group": "Cc", "property": "band gap", "method": {"name": "HSE06, without phonons or spin–orbit coupling, but for the values that name the coupling", "program": "dft", "known_error": "In our tests on 150 semiconductors to which it gave 1 to 4 eV, HSE06 missed the measured gap by 0.3 eV on average, and was up to about 1 eV too narrow in ionic ones."}, "notes": ["The change that spin–orbit coupling makes to the gap is from HSE06 made self-consistent with it.", "In our tests on 16 gaps under 4 eV, HSE06 with the coupling was 0.2 eV narrower than measured on average, and it can be 1 eV narrower in an ionic crystal."], "structure": {"cell": {"a": 8.828, "b": 8.826, "c": 7.632, "beta": 125.17}, "sites": [["Mg", "4a", 0, 0.1096, 0], ["Cd", "4a", 0.0245, 0.3659, 0.4991], ["Te", "4a", 0.3841, 0.1302, 0.2493], ["Se", "4a", 0.3933, 0.3793, 0.7497]], "relaxed_in": "r²SCAN+rVV10", "starting_structure": "a calculated one from the Open Quantum Materials Database"}, "values": {"band_gap_eV": 2.34, "gap_type": "direct", "valence_top_at": "Γ", "conduction_bottom_at": "Γ", "least_direct_gap_eV": 2.34, "band_gap_with_spin_orbit_eV": 2.16, "least_direct_gap_with_spin_orbit_eV": 2.16}, "ground_state": {"method": "r²SCAN+rVV10", "program": "dft", "energy_above_hull_meV_per_atom": 74, "band_gap_eV": 1.97, "band_gap_with_spin_orbit_eV": 1.81, "magnetic_order": "none"}, "run_times": {"this_property": ["HSE06 single point with band energies (8 atoms, 45 k-points, bands at 4 k-points): 66 s on 16 vCPUs (AMD EPYC).", "HSE06 single point (8 atoms, 16 k-points): 11 s on 16 vCPUs (AMD EPYC).", "HSE06+SOC single point (8 atoms, 16 k-points): 51 s on 16 vCPUs (AMD EPYC).", "Together these used 34 vCPU-minutes."]}}